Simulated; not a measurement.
{"series": "Permittivity and gap: rutile TiO₂ with n times 2 Al for Ti and 1 O vacancy, in the lowest arrangement found, as a (110) film at −2% biaxial strain", "what_changes": "the share", "about": "These values are gathered from the members' own records, and the series may have further members that aren't given here. A pair of members is compared in the methods that have both. The methods disagree on it if two put it in opposite orders, each by more than any stated margin, and it's otherwise too close to tell if one is within that margin. Signs are counted likewise. A percentage is null where the mean size is within the margin. Agreement between methods doesn't show that they're right.", "quantities": [{"quantity": "1000 over the static permittivity normal to the film", "methods_and_checks": [{"for": ["n = 0"], "about": "DFT in VASP at 0 K, in small ordered cells, from structures that the learned potential PET-MAD proposed. Each functional has its own relaxations. A ferroelectric cell's permittivity is that of one frozen domain. So a dopant or strain that makes it more polar can lower it here, and yet raise it at room temperature, by bringing the Curie point nearer. No such permittivity has a check against measurements. Of the checks against measurements that bear on such cells, r²SCAN+rVV10 passed 1 and missed 3, as the members' records say. Undoped rutile TiO₂ is much too soft here. Its permittivity in r²SCAN+rVV10 is about 270 along a and 440 along c, against a measured 90 and 167 at room temperature, and 115 and 251 at 4 K (Samara and Peercy). So it probably turns polar too readily with strain or dopants. In PBEsol even the stress-free crystal distorts, by its vibration at (½, ½, ¼), which the real one doesn't."}, {"for": ["n = 1 in 16 formula units, Ti₁₄Al₂O₃₁", "n = 1 in 8 formula units, Ti₆Al₂O₁₅"], "about": "DFT in VASP at 0 K, in small ordered cells, from structures that the learned potential PET-MAD proposed. Each functional has its own relaxations. A ferroelectric cell's permittivity is that of one frozen domain. So a dopant or strain that makes it more polar can lower it here, and yet raise it at room temperature, by bringing the Curie point nearer. No such permittivity has a check against measurements. Of the checks against measurements that bear on such cells, r²SCAN+rVV10 passed 1 and missed 4, as the members' records say. It missed the check of changes with doping and alloying. A doped cell is one arrangement in one shape of cell, either of which can decide the sign of a change. Undoped rutile TiO₂ is much too soft here. Its permittivity in r²SCAN+rVV10 is about 270 along a and 440 along c, against a measured 90 and 167 at room temperature, and 115 and 251 at 4 K (Samara and Peercy). So it probably turns polar too readily with strain or dopants. In PBEsol even the stress-free crystal distorts, by its vibration at (½, ½, ¼), which the real one doesn't."}], "members": [{"member": "n = 0", "note": "Its own record lists a doubt.", "r²SCAN+rVV10": 8.2, "PBEsol": 9.8, "LDA": 7.6}, {"member": "n = 1 in 16 formula units, Ti₁₄Al₂O₃₁", "note": "By formal charges, its ions' shifts give a polarisation in µC/cm² of 1 in r²SCAN+rVV10, 0.8 in PBEsol and 2 in the LDA. Its own record lists a doubt."}, {"member": "n = 1 in 8 formula units, Ti₆Al₂O₁₅", "note": "As the cell repeats, its added Al atoms form endless sheets of sites under 4.7 Å apart. By formal charges, its ions' shifts give a polarisation in µC/cm² of 17 in r²SCAN+rVV10, 18.5 in PBEsol and 16.2 in the LDA.", "r²SCAN+rVV10": 42.2, "PBEsol": 44.3, "LDA": 39.9}]}, {"quantity": "1000 over the mean static permittivity", "methods_and_checks": [{"for": ["n = 0"], "about": "DFT in VASP at 0 K, in small ordered cells, from structures that the learned potential PET-MAD proposed. Each functional has its own relaxations. A ferroelectric cell's permittivity is that of one frozen domain. So a dopant or strain that makes it more polar can lower it here, and yet raise it at room temperature, by bringing the Curie point nearer. No such permittivity has a check against measurements. Of the checks against measurements that bear on such cells, r²SCAN+rVV10 passed 1 and missed 3, as the members' records say. Undoped rutile TiO₂ is much too soft here. Its permittivity in r²SCAN+rVV10 is about 270 along a and 440 along c, against a measured 90 and 167 at room temperature, and 115 and 251 at 4 K (Samara and Peercy). So it probably turns polar too readily with strain or dopants. In PBEsol even the stress-free crystal distorts, by its vibration at (½, ½, ¼), which the real one doesn't."}, {"for": ["n = 1 in 16 formula units, Ti₁₄Al₂O₃₁", "n = 1 in 8 formula units, Ti₆Al₂O₁₅"], "about": "DFT in VASP at 0 K, in small ordered cells, from structures that the learned potential PET-MAD proposed. Each functional has its own relaxations. A ferroelectric cell's permittivity is that of one frozen domain. So a dopant or strain that makes it more polar can lower it here, and yet raise it at room temperature, by bringing the Curie point nearer. No such permittivity has a check against measurements. Of the checks against measurements that bear on such cells, r²SCAN+rVV10 passed 1 and missed 4, as the members' records say. It missed the check of changes with doping and alloying. A doped cell is one arrangement in one shape of cell, either of which can decide the sign of a change. Undoped rutile TiO₂ is much too soft here. Its permittivity in r²SCAN+rVV10 is about 270 along a and 440 along c, against a measured 90 and 167 at room temperature, and 115 and 251 at 4 K (Samara and Peercy). So it probably turns polar too readily with strain or dopants. In PBEsol even the stress-free crystal distorts, by its vibration at (½, ½, ¼), which the real one doesn't."}], "members": [{"member": "n = 0", "note": "Its own record lists a doubt.", "r²SCAN+rVV10": 9.4, "PBEsol": 9.1, "LDA": 9.1}, {"member": "n = 1 in 16 formula units, Ti₁₄Al₂O₃₁", "note": "By formal charges, its ions' shifts give a polarisation in µC/cm² of 1 in r²SCAN+rVV10, 0.8 in PBEsol and 2 in the LDA. Its own record lists a doubt."}, {"member": "n = 1 in 8 formula units, Ti₆Al₂O₁₅", "note": "As the cell repeats, its added Al atoms form endless sheets of sites under 4.7 Å apart. By formal charges, its ions' shifts give a polarisation in µC/cm² of 17 in r²SCAN+rVV10, 18.5 in PBEsol and 16.2 in the LDA.", "r²SCAN+rVV10": 37.5, "PBEsol": 36.8, "LDA": 36.9}]}, {"quantity": "the permittivity between fields of ±1 MV/cm normal to the film", "methods_and_checks": [{"for": ["n = 0"], "about": "DFT in VASP at 0 K, in small ordered cells, from structures that the learned potential PET-MAD proposed. Each functional has its own relaxations. Of the checks against measurements that bear on such cells, r²SCAN+rVV10 passed none and missed 1, as the members' records say."}, {"for": ["n = 1 in 16 formula units, Ti₁₄Al₂O₃₁", "n = 1 in 8 formula units, Ti₆Al₂O₁₅"], "about": "DFT in VASP at 0 K, in small ordered cells, from structures that the learned potential PET-MAD proposed. Each functional has its own relaxations. Of the checks against measurements that bear on such cells, r²SCAN+rVV10 passed none and missed 1, as the members' records say. A doped cell is one arrangement in one shape of cell, either of which can decide the sign of a change."}], "members": [{"member": "n = 0", "note": "Its own record lists a doubt.", "r²SCAN+rVV10": 328.0, "PBEsol": 114.0, "LDA": 295.0}, {"member": "n = 1 in 16 formula units, Ti₁₄Al₂O₃₁", "note": "Its own record lists a doubt."}, {"member": "n = 1 in 8 formula units, Ti₆Al₂O₁₅", "note": "As the cell repeats, its added Al atoms form endless sheets of sites under 4.7 Å apart.", "r²SCAN+rVV10": 23.7, "PBEsol": 22.5, "LDA": 25.0}]}, {"quantity": "the gap, in eV", "methods_and_checks": [{"for": ["n = 0"], "about": "DFT in VASP at 0 K, in small ordered cells, from structures that the learned potential PET-MAD proposed. Each functional has its own relaxations, but for the hybrids and any G₀W₀, which are on the r²SCAN+rVV10 structures. Of the checks against measurements that bear on such cells, HSE06 passed 1 and missed none, as the members' records say."}, {"for": ["n = 1 in 16 formula units, Ti₁₄Al₂O₃₁", "n = 1 in 8 formula units, Ti₆Al₂O₁₅"], "about": "DFT in VASP at 0 K, in small ordered cells, from structures that the learned potential PET-MAD proposed. Each functional has its own relaxations, but for the hybrids and any G₀W₀, which are on the r²SCAN+rVV10 structures. Of the checks against measurements that bear on such cells, HSE06 passed 1 and missed none, as the members' records say. A doped cell is one arrangement in one shape of cell, either of which can decide the sign of a change."}], "members": [{"member": "n = 0", "note": "Its own record lists a doubt.", "r²SCAN+rVV10": 2.3, "PBEsol": 1.95, "LDA": 1.9, "HSE06": 3.5, "dielectric-dependent hybrid": 3.14}, {"member": "n = 1 in 16 formula units, Ti₁₄Al₂O₃₁", "note": "Its own record lists a doubt.", "r²SCAN+rVV10": 2.44, "PBEsol": 2.09, "LDA": 1.99, "HSE06": 3.63, "dielectric-dependent hybrid": 3.48}, {"member": "n = 1 in 8 formula units, Ti₆Al₂O₁₅", "note": "As the cell repeats, its added Al atoms form endless sheets of sites under 4.7 Å apart.", "r²SCAN+rVV10": 2.59, "PBEsol": 2.19, "LDA": 2.15, "HSE06": 3.83, "dielectric-dependent hybrid": 3.86}], "agreement": {"margin": 0.02, "all methods": {"on_each_member's_sign": {"agree": 3, "disagree": 0}, "on_each_pair's_order": {"agree": 3, "disagree": 0}}, "PBEsol against r²SCAN+rVV10": {"on_each_member's_sign": {"agree": 3, "disagree": 0}, "on_each_pair's_order": {"agree": 3, "disagree": 0}, "mean_difference": -0.367, "mean_absolute_difference_as_percent_of_the_mean_size": 15.0, "mean_absolute_difference_in_changes_between_members_as_percent_of_their_mean_size": 17.2}, "LDA against r²SCAN+rVV10": {"on_each_member's_sign": {"agree": 3, "disagree": 0}, "on_each_pair's_order": {"agree": 3, "disagree": 0}, "mean_difference": -0.43, "mean_absolute_difference_as_percent_of_the_mean_size": 17.6, "mean_absolute_difference_in_changes_between_members_as_percent_of_their_mean_size": 17.2}, "HSE06 against r²SCAN+rVV10": {"on_each_member's_sign": {"agree": 3, "disagree": 0}, "on_each_pair's_order": {"agree": 3, "disagree": 0}, "mean_difference": 1.21, "mean_absolute_difference_as_percent_of_the_mean_size": 49.5, "mean_absolute_difference_in_changes_between_members_as_percent_of_their_mean_size": 17.2}, "dielectric-dependent hybrid against r²SCAN+rVV10": {"on_each_member's_sign": {"agree": 3, "disagree": 0}, "on_each_pair's_order": {"agree": 3, "disagree": 0}, "mean_difference": 1.05, "mean_absolute_difference_as_percent_of_the_mean_size": 43.0, "mean_absolute_difference_in_changes_between_members_as_percent_of_their_mean_size": 148.3}}}]}